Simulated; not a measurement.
{"formula": "Ca2Pt7GaAs3", "space_group": "I-4m2", "property": "electric field gradients and quadrupole couplings", "method": {"name": "r²SCAN", "program": "dft", "known_error": "In our tests on 74 crystals, 83 quadrupole couplings of various elements lay typically 10% from the measured ones, and within 25% four times in five, though small ones can be far off."}, "notes": ["The gradients are for atoms at rest. Vzz is the tensor's principal value of largest size. A coupling is the size of eQVzz/h, for the isotope's tabulated quadrupole moment Q (Stone, IAEA, INDC(NDS)-0833, 2021). A site's number counts its element's sites in the structure's order.", "Spin–orbit coupling is left out, which can move the gradients at and beside Pt. In our tests it moved some heavy elements' by next to nothing, and Bi's in Bi₂Se₃ by over half."], "caution": "Some of these results are doubtful; see the notes after them.", "values": {"sites": {"Ca": {"Vzz_1e21_V_per_m2": 1.09, "asymmetry": 0.72, "isotope": "43Ca", "quadrupole_coupling_size_MHz": 1.08, "highest_NQR_line_MHz": 0.218}, "Pt1": {"Vzz_1e21_V_per_m2": null}, "Pt2": {"Vzz_1e21_V_per_m2": null}, "Pt3": {"Vzz_1e21_V_per_m2": null}, "Pt4": {"Vzz_1e21_V_per_m2": null}, "Ga": {"Vzz_1e21_V_per_m2": -0.67, "asymmetry": 0.0, "isotope": "69Ga", "quadrupole_coupling_size_MHz": 2.75, "highest_NQR_line_MHz": 1.38}, "As1": {"Vzz_1e21_V_per_m2": 4.95, "asymmetry": 0.0, "Vzz_axis": "along c", "isotope": "75As", "quadrupole_coupling_size_MHz": 37.2, "highest_NQR_line_MHz": 18.6}, "As2": {"Vzz_1e21_V_per_m2": -1.71, "asymmetry": 0.99, "isotope": "75As", "quadrupole_coupling_size_MHz": 12.8, "highest_NQR_line_MHz": 7.4}}}, "structure": {"cell": {"a": 4.066, "c": 28.286}, "sites": [["Ca", "4e", 0, 0, 0.3356], ["Pt", "2a", 0, 0, 0], ["Pt", "4e", 0, 0, 0.2031], ["Pt", "4f", 0, 0.5, 0.0665], ["Pt", "4f", 0, 0.5, 0.5692], ["Ga", "2b", 0, 0, 0.5], ["As", "2c", 0, 0.5, 0.25], ["As", "4e", 0, 0, 0.1192]], "relaxed_in": "r²SCAN", "starting_structure": "a calculated one, made by putting other elements into a structure from the Materials Project or the Crystallography Open Database and relaxing it with the learned potential PET-OMat"}, "ground_state": {"method": "r²SCAN", "program": "dft", "energy_above_hull_meV_per_atom": 31, "magnetic_order": "none"}, "notes_on_the_results": {"notes": ["In 10²¹ V/m², Vzz comes out as −12.3 (asymmetry 0.00) at Pt1, +42.8 (asymmetry 0.56) at Pt2, −5.7 (asymmetry 0.07) at Pt3 and −5.53 (asymmetry 0.48) at Pt4. That isn't given as a value, since it's what is left of large parts that cancel, on which our codes have disagreed.", "By Löwdin's projections, As1's p orbital along the axis of Vzz holds 1.24 electrons, and the two across it 1.31 each on average; As2's p orbital along the axis of Vzz holds 1.22 electrons, and the two across it 1.24 each on average. These counts move charge from anions to cations, so they compare only between sites with like neighbours, and to about 0.03 electron. In our tests an imbalance of under 0.2 electron followed the gradient poorly.", "At Ca and Ga, a coarser mesh of k-points may change the gradient by up to a quarter, or by 0.04 × 10²¹ V/m² where it is small.", "Where the asymmetry is near 1, Vzz's sign and axis say little."]}, "run_times": {"this_property": ["r²SCAN single point with electric field gradients (13 atoms, 1,024 k-points): 28 s on 16 vCPUs (AMD EPYC).", "r²SCAN single point with electric field gradients (13 atoms, 400 k-points): 41 s on 4 vCPUs (AMD EPYC).", "r²SCAN single point (13 atoms, 400 k-points): 56 s on 4 vCPUs (AMD EPYC).", "Together these used 14 vCPU-minutes."]}}